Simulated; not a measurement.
{"formula": "Pd5Ga3", "space_group": "Pbam", "property": "orbital make-up of the electronic states", "method": {"name": "r²SCAN, with Löwdin's projections of the states", "program": "our DFT code", "known_error": "In our tests on 61 crystals, our DFT code and VASP agreed within 0.05 eV on a centre and 1 point on a share nine times in ten, but another choice of orbitals often changes a share by 10 to 60% of itself, and typically moves a centre by 0.1 eV, or by 0.3 for an early metal's d and 0.7 for a metal's p."}, "notes": ["Our DFT code projects the states on free atoms' orbitals, made orthogonal by Löwdin's method, and our own script averages over energy, so counts and shares are approximate.", "A shell's centre is the mean energy of the middle 80% of its filled states, over all its element's atoms, and its marks are the means around their 10% and 90% points. Its count includes its share of the bonds, so a formally empty shell has one too.", "Energies are from the Fermi level, and states are counted down to −12 eV, or −17 for Ga 4s and Ga 4p. A shell may have gaps between its marks, so its centre is a mean and needn't be a level. Weight in a distant band can pull a mark far out, and the centre too.", "Densities of states are of both spins, and are converged to about 5%, except beside narrow peaks and in dips. Those at the Fermi level are averaged over about 0.1 eV, so beside a steep edge they take in its tail.", "The rest of the states lies in shells that aren't named, such as most elements' outer s, or in no orbital, as between the atoms. Most metals' empty p shells aren't projected on, so their neighbours' counts and shares take in part of that weight."], "caution": "The crystal's structure or ground state is in some doubt; see the notes after the results.", "values": {"filled_shells": {"Pd 4d": {"electrons_per_atom": 9.3, "centre_eV": -3.5, "lower_mark_eV": -5.5, "upper_mark_eV": -1.8}, "Ga 4s": {"electrons_per_atom": 1.1, "centre_eV": -7.33, "lower_mark_eV": -9.4, "upper_mark_eV": -2.0}, "Ga 4p": {"electrons_per_atom": 2.0, "centre_eV": -4.18, "lower_mark_eV": -7.4, "upper_mark_eV": -0.9}}, "states_at_the_fermi_level_per_eV_per_atom": 0.39, "mean_states_per_eV_per_atom_in_ranges_from_the_fermi_level": {"−1.5 to 0 eV": 0.33, "−0.3 to 0 eV": 0.27, "0 to 0.3 eV": 0.42, "0 to 1.5 eV": 0.33}, "shares_at_the_fermi_level_percent": {"Pd 4d": 49, "Ga 4p": 38, "Ga 4s": 5, "the rest": 9}, "states_at_the_fermi_level_per_eV_per_atom_of_its_element": {"Pd 4d": 0.31, "Ga 4s": 0.047, "Ga 4p": 0.39}}, "structure": {"cell": {"a": 5.463, "b": 10.586, "c": 4.029}, "sites": [["Pd", "2a", 0, 0, 0], ["Pd", "4g", 0.0987, 0.2688, 0], ["Pd", "4h", 0.1878, 0.6046, 0.5], ["Ga", "2c", 0, 0.5, 0], ["Ga", "4h", 0.1514, 0.8541, 0.5]], "relaxed_in": "r²SCAN", "starting_structure": "a calculated one from the Materials Project"}, "ground_state": {"method": "r²SCAN", "program": "our DFT code", "energy_above_hull_meV_per_atom": 13, "magnetic_order": "none"}, "notes_on_the_results": {"notes": ["Within 1.5 eV of the Fermi level the density of states, per eV and atom and averaged over about 0.1 eV, is highest (0.72) at the lower end of that range. Within 1.5 eV of the Fermi level it is lowest (0.18) at −0.35 eV.", "The remaining notes are on the crystal's structure and ground state.", "Learned potentials relaxed some other structures of this formula and put them higher, and DFT didn't calculate them, so one may still be lower."]}, "run_times": {"this_property": ["Our DFT code, r²SCAN single point with density of states (16 atoms, 252 k-points, 1,344-point k-mesh for the density of states): 43 s on 16 vCPUs (AMD EPYC)."]}}